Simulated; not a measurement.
{"material": "amorphous SiO₂/largely crystalline HfO₂ with an oxide layer of 75% Ag and 25% Sr", "family": "dipole layers between amorphous silica and largely crystalline hafnia", "design": {"dopant": "Ag", "codopant": "Sr", "share": 25}, "added_cations_1e14_per_cm2": {"Ag": 5.44, "Sr": 1.81}, "method": "Learned potentials made this structure. NEP89 quenched the two films, and PET-MAD relaxed them, and then, with every mass set to 25 u, melted the middle of the stack at 5000 K, held it at 3200 K for 4.5 ps, cooled it to 1400 K in 9 ps and then to 100 K, and relaxed it. r²SCAN at 500 eV (PAW, Γ point, dipole correction) then relaxed it for up to 12 steps, towards 0.12 eV/Å. Atoms tagged 0 stayed where the potentials put them, and those tagged 2 moved as one body. The undoped stacks' and crystalline oxides' values were calculated beforehand in the DFT code, with the same PAW files. A threshold shift is the vacuum step of a blank, which is the same stack with a layer of HfO₂, less this stack's.", "check_against_measurements": "This method missed its check: for six elements, differences between mean shifts were 0.32 V off, where 0.25 was allowed and predicting no change gives 0.44. That supports a large change's direction, and not its size. The other quantities are unchecked. No measured shift was compared for Ag. Measured with Sr alone, in other stacks: the most negative of five caps of unknown dose (Kirsch et al., Applied Physics Letters, 2008), whose shifts were 0.25 to 0.6 V in size (Sivasubramani et al., VLSI Symposium 2007).", "limits": "There is no silicon channel, gate metal or fixed charge, and the layer was put at the interface by hand. The potentials have no explicit long-range electrostatics. PET-MAD's energies favour large dipoles more than r²SCAN's do, so it probably exaggerates differences between layers. The slab's free faces can set its gap. The melt's height is fixed by an assumed volume for each oxide, which the added thickness mostly repeats.", "note": "This is one small glass. Its step scatters from glass to glass by 0.6 to 1.2 V, depending on the layer, so only the mean of many is a prediction. A state's shares are as the DFT code divides it among the atoms, and another division would give other shares.", "zero_of_the_shifts": "The blank only adds HfO₂ to HfO₂, which should shift nothing, yet its vacuum step lies 0.26 ± 0.05 V from that of the stack with no layer, for an unknown cause. So the zero of these shifts is unsure by about that much, and those from the blank were mostly more negative than the measured ones.", "threshold_shift_of_all_cells_V": {"mean": -1.051, "standard_error": 0.075, "cells": 123, "mean_from_the_stack_with_no_layer": -0.787}, "r2SCAN": {"vacuum_step_hafnia_less_silica_eV": -0.656, "slab_gap_eV": 1.165, "highest_filled_state_shares": {"Si": 0.0, "O": 0.6, "Hf": 0.03, "Ag": 0.37, "Sr": 0.0}, "lowest_empty_state_shares": {"Si": 0.02, "O": 0.27, "Hf": 0.01, "Ag": 0.69, "Sr": 0.0}, "threshold_shift_V": -0.945, "largest_force_left_eV_per_angstrom": 0.19, "dopants": {"Ag": {"effective_coordination_number": 2.77, "oxygen_bond_angstrom": 2.282, "share_of_its_oxygens_on_Si": 0.67, "share_of_its_oxygens_on_Hf": 0.47}, "Sr": {"effective_coordination_number": 4.23, "oxygen_bond_angstrom": 2.472, "share_of_its_oxygens_on_Si": 0.67, "share_of_its_oxygens_on_Hf": 0.67}}, "Si_O_Si_bridges": 42, "oxygens_on_one_Si": 12, "O_O_bonds": 0}, "structure_from_the_learned_potentials": {"cell_angstrom": [10.5, 10.5, 28.0], "elements": "Si Si Si Si O Si O O O O O O O O Si O Si O O O O Si Si O Si O Si Si O Si O Si O O Si O O Si Si O Si O O O Si O Si O O O O O O O O Si O O O Si O O O O O O Si O O O Si O O O O Hf Hf Hf O O Hf O Hf O Hf O O Hf O O Hf Hf O O Hf Hf O O Hf Hf O O O O Hf O O Hf O Hf O O Hf O O O O O O O Hf O O O O Hf Hf O O O O O Hf Hf O O O O O O O O Hf Hf O Ag Ag Ag Ag O Ag Sr Ag Sr O O O", "tags": "1011010101001010100110011001000000101001000111001101111100101101010111101222222221111221111221211111112211122121212122121112112122111222121222221111111111111", "positions_angstrom": [[0.626, 6.979, 13.827], [0.029, 0.477, 6.066], [5.624, 1.087, 10.694], [1.299, 1.146, 9.723], [0.359, 4.674, 5.427], [9.537, 2.696, 10.86], [9.82, 3.483, 7.449], [6.901, 0.454, 11.439], [0.684, 6.24, 7.636], [8.424, 10.092, 9.508], [0.181, 1.954, 5.414], [3.672, 9.9, 7.718], [9.88, 7.598, 9.893], [10.15, 7.222, 5.438], [4.635, 3.754, 9.427], [7.643, 7.976, 5.516], [10.297, 6.187, 9.057], [6.54, 6.491, 7.314], [8.519, 3.264, 5.146], [5.397, 0.103, 9.415], [10.38, 7.1, 12.391], [5.299, 6.483, 8.326], [2.772, 0.63, 7.117], [9.903, 1.354, 16.644], [8.376, 10.45, 11.084], [7.267, 3.893, 7.368], [9.726, 9.904, 8.587], [10.058, 2.645, 15.664], [4.418, 3.445, 7.817], [9.18, 8.419, 5.942], [9.658, 9.838, 5.267], [4.358, 3.107, 6.247], [4.987, 6.878, 5.235], [2.139, 1.494, 8.345], [8.22, 3.363, 13.431], [1.559, 10.446, 6.274], [2.921, 9.53, 13.084], [0.732, 6.16, 6.006], [6.57, 6.749, 5.726], [5.109, 7.948, 9.003], [3.713, 6.039, 5.898], [9.44, 8.628, 7.561], [3.912, 6.239, 7.502], [5.631, 2.594, 10.07], [4.384, 9.399, 9.103], [1.014, 2.802, 15.005], [8.556, 4.02, 8.323], [9.779, 0.637, 7.511], [4.446, 0.826, 11.784], [7.786, 6.853, 11.477], [2.232, 6.563, 5.505], [0.445, 2.478, 10.075], [5.424, 5.266, 9.412], [8.894, 9.164, 11.906], [8.462, 3.182, 9.715], [9.194, 7.607, 11.405], [7.074, 5.351, 5.075], [8.817, 5.601, 8.646], [9.311, 3.619, 12.176], [9.993, 3.36, 5.838], [0.638, 5.349, 10.084], [2.068, 0.836, 11.13], [3.708, 4.437, 5.55], [0.567, 10.19, 9.453], [3.584, 1.677, 6.158], [7.932, 4.717, 14.26], [7.146, 3.866, 5.744], [3.427, 3.972, 10.444], [3.415, 9.213, 10.43], [9.313, 1.195, 11.446], [3.182, 10.266, 11.717], [5.812, 2.971, 5.513], [4.355, 5.894, 19.194], [0.834, 6.693, 22.872], [7.837, 6.692, 22.865], [4.337, 0.074, 21.394], [6.086, 2.738, 22.495], [7.836, 0.075, 21.396], [6.086, 4.209, 21.102], [9.588, 6.737, 20.909], [9.585, 2.738, 22.501], [2.829, 6.819, 16.394], [2.869, 8.253, 14.903], [4.524, 3.095, 19.22], [9.778, 7.879, 18.836], [6.088, 6.736, 20.909], [9.587, 4.209, 21.111], [2.554, 2.856, 18.894], [9.536, 6.395, 17.565], [5.295, 8.014, 17.676], [6.252, 7.798, 15.844], [7.837, 5.323, 21.392], [7.832, 3.886, 22.922], [2.464, 4.366, 17.649], [0.837, 5.325, 21.397], [6.33, 2.328, 19.03], [2.65, 1.35, 17.71], [7.592, 8.092, 18.967], [8.728, 5.813, 15.699], [2.541, 9.907, 18.293], [0.4, 2.812, 18.9], [1.426, 8.077, 18.587], [2.583, 1.489, 20.912], [2.585, 9.462, 21.111], [9.66, 1.073, 18.641], [8.29, 2.792, 18.682], [0.889, 0.164, 19.338], [0.834, 0.076, 21.398], [6.088, 1.486, 20.912], [6.283, 6.53, 18.735], [2.582, 6.74, 20.914], [6.799, 6.028, 16.782], [4.336, 5.324, 21.393], [5.873, 1.151, 17.641], [4.338, 6.69, 22.868], [4.859, 7.832, 14.434], [9.585, 9.46, 21.106], [4.337, 3.883, 22.92], [4.334, 10.074, 19.232], [6.087, 9.458, 21.105], [6.274, 9.765, 18.27], [7.734, 0.358, 19.328], [7.82, 5.264, 19.32], [0.836, 1.443, 22.873], [8.943, 2.318, 14.478], [9.63, 4.389, 18.579], [2.586, 2.737, 22.498], [6.918, 9.575, 16.381], [7.835, 9.134, 22.922], [0.833, 9.135, 22.923], [9.594, 9.542, 17.866], [0.763, 5.486, 19.32], [2.536, 6.261, 18.302], [2.585, 7.988, 22.499], [4.337, 9.132, 22.922], [0.836, 3.886, 22.925], [2.867, 9.626, 16.333], [7.836, 1.443, 22.871], [0.759, 8.386, 14.643], [4.335, 1.441, 22.867], [2.586, 4.21, 21.109], [9.586, 1.489, 20.915], [6.087, 7.986, 22.495], [9.585, 7.987, 22.495], [6.784, 2.923, 12.835], [5.04, 3.397, 14.139], [2.916, 1.683, 15.435], [6.833, 4.823, 11.478], [6.266, 7.408, 12.851], [9.558, 3.97, 16.543], [2.44, 4.583, 15.116], [9.27, 9.744, 15.434], [2.926, 2.902, 12.519], [2.488, 6.16, 11.097], [10.471, 5.858, 14.752], [2.198, 6.597, 13.529], [8.082, 7.577, 14.999]]}, "structure_after_r2SCAN": {"cell_angstrom": [10.5, 10.5, 28.0], "elements": "Si Si Si Si O Si O O O O O O O O Si O Si O O O O Si Si O Si O Si Si O Si O Si O O Si O O Si Si O Si O O O Si O Si O O O O O O O O Si O O O Si O O O O O O Si O O O Si O O O O Hf Hf Hf O O Hf O Hf O Hf O O Hf O O Hf Hf O O Hf Hf O O Hf Hf O O O O Hf O O Hf O Hf O O Hf O O O O O O O Hf O O O O Hf Hf O O O O O Hf Hf O O O O O O O O Hf Hf O Ag Ag Ag Ag O Ag Sr Ag Sr O O O", "tags": "1011010101001010100110011001000000101001000111001101111100101101010111101222222221111221111221211111112211122121212122121112112122111222121222221111111111111", "positions_angstrom": [[1.222, 7.115, 13.476], [0.029, 0.477, 6.066], [5.716, 1.145, 10.593], [1.299, 1.154, 9.7], [0.359, 4.674, 5.427], [9.606, 2.728, 10.784], [9.82, 3.483, 7.449], [6.946, 0.508, 11.408], [0.684, 6.24, 7.636], [8.413, 10.132, 9.48], [0.181, 1.954, 5.414], [3.672, 9.9, 7.718], [10.006, 7.696, 9.751], [10.15, 7.222, 5.438], [4.665, 3.758, 9.408], [7.643, 7.976, 5.516], [10.299, 6.2, 9.036], [6.54, 6.491, 7.314], [8.519, 3.264, 5.146], [5.495, 0.135, 9.332], [10.93, 7.537, 12.11], [5.299, 6.483, 8.326], [2.772, 0.63, 7.117], [10.886, 1.514, 16.162], [8.424, 10.503, 11.051], [7.267, 3.893, 7.368], [9.726, 9.904, 8.587], [10.756, 2.787, 15.179], [4.418, 3.445, 7.817], [9.18, 8.419, 5.942], [9.658, 9.838, 5.267], [4.358, 3.107, 6.247], [4.987, 6.878, 5.235], [2.139, 1.494, 8.345], [8.534, 3.44, 13.361], [1.559, 10.446, 6.274], [3.133, 9.807, 13.07], [0.732, 6.16, 6.006], [6.57, 6.749, 5.726], [5.096, 7.951, 9.008], [3.713, 6.039, 5.898], [9.44, 8.628, 7.561], [3.912, 6.239, 7.502], [5.741, 2.661, 9.998], [4.443, 9.446, 9.078], [1.595, 2.892, 14.238], [8.556, 4.02, 8.323], [9.779, 0.637, 7.511], [4.498, 1.018, 11.634], [8.282, 6.704, 11.468], [2.232, 6.563, 5.505], [0.482, 2.517, 9.973], [5.406, 5.289, 9.429], [8.973, 9.21, 11.835], [8.462, 3.158, 9.69], [9.51, 7.709, 11.329], [7.074, 5.351, 5.075], [8.817, 5.601, 8.646], [9.521, 3.719, 12.04], [9.993, 3.36, 5.838], [0.622, 5.381, 10.093], [2.066, 0.895, 11.104], [3.708, 4.437, 5.55], [0.561, 10.202, 9.459], [3.584, 1.677, 6.158], [8.352, 4.78, 14.196], [7.146, 3.866, 5.744], [3.438, 3.945, 10.411], [3.495, 9.332, 10.413], [9.376, 1.24, 11.408], [3.27, 10.439, 11.647], [5.812, 2.971, 5.513], [5.265, 6.038, 18.768], [1.762, 6.878, 22.41], [8.765, 6.877, 22.403], [5.265, 0.259, 20.933], [7.014, 2.923, 22.033], [8.764, 0.26, 20.934], [7.014, 4.394, 20.641], [10.517, 6.922, 20.448], [10.514, 2.923, 22.04], [3.579, 6.881, 16.014], [3.468, 8.339, 14.623], [5.448, 3.276, 18.776], [10.646, 8.069, 18.373], [7.016, 6.921, 20.448], [10.515, 4.394, 20.649], [3.49, 2.982, 18.478], [10.407, 6.557, 17.1], [6.122, 8.216, 17.295], [6.975, 7.984, 15.426], [8.765, 5.508, 20.93], [8.76, 4.071, 22.461], [3.386, 4.509, 17.239], [1.765, 5.51, 20.936], [7.26, 2.542, 18.581], [3.584, 1.481, 17.288], [8.495, 8.288, 18.504], [9.443, 5.993, 15.315], [3.431, 10.046, 17.953], [1.322, 2.985, 18.423], [2.315, 8.229, 18.195], [3.511, 1.674, 20.451], [3.513, 9.647, 20.649], [10.574, 1.252, 18.184], [9.232, 2.964, 18.185], [1.791, 0.344, 18.885], [1.762, 0.261, 20.936], [7.016, 1.671, 20.45], [7.166, 6.724, 18.314], [3.511, 6.925, 20.452], [7.588, 6.246, 16.377], [5.264, 5.509, 20.932], [6.815, 1.349, 17.209], [5.266, 6.876, 22.406], [5.463, 8.098, 14.108], [10.514, 9.645, 20.644], [5.265, 4.068, 22.459], [5.262, 10.276, 18.806], [7.015, 9.643, 20.644], [7.168, 9.967, 17.844], [8.665, 0.543, 18.868], [8.716, 5.433, 18.852], [1.764, 1.628, 22.411], [9.441, 2.397, 14.266], [10.542, 4.553, 18.124], [3.514, 2.922, 22.036], [7.714, 9.729, 15.924], [8.763, 9.319, 22.461], [1.761, 9.32, 22.462], [10.49, 9.724, 17.389], [1.677, 5.642, 18.865], [3.417, 6.406, 17.962], [3.513, 8.173, 22.037], [5.265, 9.318, 22.46], [1.765, 4.071, 22.463], [3.575, 9.735, 15.996], [8.765, 1.628, 22.41], [1.336, 8.334, 14.541], [5.264, 1.626, 22.405], [3.514, 4.395, 20.647], [10.514, 1.674, 20.454], [7.015, 8.171, 22.033], [10.513, 8.172, 22.034], [7.09, 2.959, 12.822], [5.139, 3.173, 13.75], [3.194, 1.5, 15.087], [7.035, 4.823, 11.393], [6.662, 7.394, 12.552], [10.467, 4.135, 16.074], [2.912, 4.736, 14.966], [9.984, 9.914, 14.984], [2.552, 3.271, 12.312], [2.636, 6.323, 10.671], [11.057, 5.817, 14.117], [2.78, 6.825, 13.062], [8.798, 7.712, 14.549]]}, "run_times": ["melt and quench of 2 cells with the learned potential PET-MAD, 64 runs (157 atoms): 2,708 to 5,599 s each on 4 vCPUs (AMD EPYC, Intel Xeon).", "r²SCAN relaxation, 125 runs (157 atoms): 108 to 845 s each on 16 vCPUs (AMD EPYC, Intel Xeon).", "HSE06 single point, 4 runs (157 atoms): 424 to 968 s each on 16 vCPUs (AMD EPYC, Intel Xeon)."]}